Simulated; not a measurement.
{"formula": "Mo3Si", "space_group": "Pm-3n", "property": "relaxed structure and ground state", "method": {"name": "SCAN", "program": "VASP 6.6.1", "in_general": "The crystal is relaxed with density functional theory in VASP, a plane-wave PAW code, using SCAN, a meta-GGA functional, with spin. DFT starts from a learned potential's guess (PET-MAD or PET-OMat) where that lies near the starting structure, and from the starting structure too where the guess goes far. A few collinear magnetic orders are tried wherever a moment survives, and the relaxation keeps the starting symmetry unless such an order lowers it. All this is at 0 K, for perfectly ordered crystals, without zero-point energy, spin–orbit coupling, a Hubbard U or long-range dispersion forces. VASP gives the energies, forces and stresses, and our own optimiser moves the atoms and the cell, with the stress corrected for the finite cutoff."}, "values": {"volume_Å3_per_atom": 14.49, "density_g_per_cm3": 9.05, "formation_energy_eV_per_atom": -0.294, "band_gap_eV": 0.0, "magnetic_order": "none"}, "structure": {"cell": {"a": 4.876}, "sites": [["Mo", "6c", 0.25, 0, 0.5], ["Si", "2a", 0, 0, 0]], "relaxed_in": "SCAN", "starting_structure": "a measured one from the Crystallography Open Database", "before_relaxation": {"space_group": "Pm-3n", "cell": {"a": 4.889}, "sites": [["Mo", "6c", 0.25, 0, 0.5], ["Si", "2a", 0, 0, 0]]}}, "measured": ["Measured at an unlisted temperature: a = 4.889 Å (Dopovidi Akademii Nauk Ukrains'koi RSR, Seriya A: Fiziko-Tekhnichni ta Matematichni Nauki, page 553, 1970; COD 1539541). The relaxed volume is 0.8% smaller."], "notes_on_the_results": {"notes": ["Relaxed Mo₃Si: space group Pm-3n, 8 atoms in the primitive cell, 14.49 Å³ per atom, 9.05 g/cm³", "Neighbours: Mo has 10 Mo (2 at 2.44 and 8 at 2.99 Å) and 4 Si at 2.73 Å. Si has 12 Mo at 2.73 Å [icosahedron].", "Formation energy: −0.294 eV per atom, from bcc Mo (space group Im-3m) and Si (space group Fd-3m).", "Magnetism: no moments. No lower state came from starting with parallel spins.", "Band gap (SCAN): none, so it is a metal. The density of states at the Fermi level, averaged over about 0.1 eV, is 0.41 per eV per atom."]}, "run_times": {"this_calculation": ["VASP, SCAN single point, 4 runs (8 atoms): from 63 s (256 k-points, light settings) to 2.2 min (256 k-points, spin-polarised, light settings) on 4 vCPUs (AMD EPYC), summing to 6.3 min.", "The learned potential PET-OMat, finite-difference Hessian to precondition DFT's relaxation (8 atoms): 8 s on 4 vCPUs (AMD EPYC).", "VASP, SCAN relaxation (8 atoms, 256 k-points, 3 steps): 3.5 min on 4 vCPUs (AMD EPYC).", "VASP, SCAN single point with band energies (8 atoms, 500 k-points, bands at 72 k-points): 4.9 min on 4 vCPUs (AMD EPYC).", "Together these used 59 vCPU-minutes."]}}